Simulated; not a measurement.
{"formula": "ZrTi2NiPd3As4", "space_group": "Pm", "property": "relaxed structure and formation energy", "method": {"name": "r²SCAN", "program": "dft", "known_error": "On compounds other than oxides and halides in our tests, it missed measured formation enthalpies by 0.06 eV per atom and volumes by 1.6% on average. Its competing phases and elements may have used any of our builds. Put on one zero, their energies agreed within 0.13 meV per atom in nine of ten, but about one magnetic run in fifty ended in another state."}, "notes": ["A learned potential took the relaxation's first steps, and DFT finished it. No distortion of lower symmetry was looked for, except any that an order of spins or orbitals brings, so the crystal may be unstable against one.", "The hull is built from a list of measured and predicted phases of these elements, in the same method. Most of those were relaxed by a learned potential and then loosely by DFT, which in a few left the potential's cell as it was.", "In our tests the cohesive energies of 22 transition metals missed by 0.4 eV per atom on average, and a compound carries its elements' errors in proportion.", "The states at the Fermi level are averaged over about 0.1 eV.", "A label such as Ti1 counts that element's sites, in the structure's order.", "The formation energy is relative to ω-Zr (lower in r²SCAN than its usual form), ω-Ti (lower in r²SCAN than its usual form), ferromagnetic fcc Ni, fcc Pd (ferromagnetic in r²SCAN, unlike the real metal; the moments lower that metal by about 10 meV per Pd atom) and black As (not its usual form).", "Our list of phases has no other structure of this formula, so none was compared."], "values": {"formation_energy_eV_per_atom": -0.801, "energy_above_hull_meV_per_atom": 13, "cohesive_energy_eV_per_atom": 4.76, "band_gap_eV": 0.0, "states_at_fermi_level_per_eV_per_atom": 0.14, "unenhanced_sommerfeld_coefficient_mJ_per_K2_per_mol_of_atoms": 0.32, "density_g_per_cm3": 7.84, "volume_Å3_per_atom": 16.65, "magnetic_order": "none", "dimensions_of_bonding": 3, "is_polar": true, "nearest_neighbours_Å": {"Ni–As": 2.36, "Pd–As": 2.45, "Ti–As": 2.53, "Zr–As": 2.71}, "neighbours": {"Zr": "5 As (2 at 2.71, 1 at 2.79 and 2 at 2.90 Å), 5 Pd (1 at 2.88, 2 at 2.94 and 2 at 2.95 Å), 1 Ni at 3.08 Å and 2 Ti at 3.45 Å", "Ti1": "5 As (1 at 2.62, 2 at 2.70 and 2 at 2.71 Å), 4 Pd (1 at 2.91, 2 at 2.94 and 1 at 3.16 Å), 2 Ni at 2.93 Å, 2 Ti at 3.23 and 3.38 Å and 2 Zr at 3.45 Å", "Ti2": "5 As (1 at 2.53, 2 at 2.59 and 2 at 2.71 Å), 2 Ni at 2.87 Å, 4 Pd (1 at 2.95, 2 at 2.98 and 1 at 3.19 Å) and 2 Ti at 3.23 and 3.38 Å [1 more As at 3.54 Å]", "Ni": "4 As (3 at 2.36 and 1 at 2.53 Å), 2 Pd at 2.84 Å, 4 Ti (2 at 2.87 and 2 at 2.93 Å) and 1 Zr at 3.08 Å [NiAs₄ tetrahedron, angles 94 to 116°]", "Pd1": "4 As (1 at 2.45, 2 at 2.51 and 1 at 2.66 Å), 2 Pd at 2.78 Å, 1 Zr at 2.88 Å and 4 Ti (2 at 2.94 and 2 at 2.98 Å)", "Pd2": "4 As (3 at 2.57 and 1 at 2.82 Å), 2 Pd at 2.78 Å, 2 Ti at 2.91 and 3.19 Å and 2 Zr at 2.94 Å [PdAs₄ tetrahedron, angles 95 to 120°]", "Pd3": "4 As (1 at 2.47, 1 at 2.49 and 2 at 2.50 Å), 2 Ni at 2.84 Å, 2 Zr at 2.95 Å and 2 Ti at 2.95 and 3.16 Å", "As1": "1 Ni at 2.36 Å, 3 Pd (2 at 2.57 and 1 at 2.66 Å) and 4 Ti (2 at 2.59 and 2 at 2.70 Å)", "As2": "3 Pd (1 at 2.45 and 2 at 2.50 Å), 1 Ni at 2.53 Å, 4 Ti at 2.71 Å and 1 Zr at 2.79 Å", "As3": "2 Ni at 2.36 Å, 2 Pd at 2.49 and 2.57 Å, 1 Ti at 2.62 Å and 2 Zr at 2.71 Å", "As4": "4 Pd (1 at 2.47, 2 at 2.51 and 1 at 2.82 Å), 1 Ti at 2.53 Å and 2 Zr at 2.90 Å"}, "shortest_distances_of_other_pairs_Å": {"Zr–Zr": 3.8, "Ni–Ni": 3.8}, "lowest_mixture_of_other_formulas": [{"formula": "Ti3Ni2Pd2As4", "space_group": "Pm", "share_of_atoms": 0.5, "formation_energy_eV_per_atom": -0.757, "structure_is_from": "OQMD"}, {"formula": "Zr3Pd4As4", "space_group": "Pm", "share_of_atoms": 0.315, "formation_energy_eV_per_atom": -0.934, "structure_is_from": "OQMD"}, {"formula": "TiAs", "space_group": "P6_3/mmc", "share_of_atoms": 0.091, "formation_energy_eV_per_atom": -1.06, "structure_is_from": "the Materials Project"}, {"formula": "Pd5As2", "space_group": "P6_3", "share_of_atoms": 0.059, "formation_energy_eV_per_atom": -0.376, "structure_is_by_analogy": true}, {"formula": "ZrPd5As", "space_group": "P4/mmm", "share_of_atoms": 0.035, "formation_energy_eV_per_atom": -0.662, "structure_is_from": "Alexandria"}], "energy_above_that_mixture_meV_per_atom": 13}, "structure": {"cell": {"a": 6.366, "b": 3.804, "c": 7.568, "beta": 91.69}, "sites": [["Zr", "1a", 0, 0, 0], ["Ti", "1b", 0.0789, 0.5, 0.3761], ["Ti", "1b", 0.5701, 0.5, 0.4935], ["Ni", "1a", 0.391, 0, 0.2487], ["Pd", "1a", 0.8992, 0, 0.6264], ["Pd", "1b", 0.1844, 0.5, 0.7527], ["Pd", "1b", 0.6794, 0.5, 0.1177], ["As", "1a", 0.3045, 0, 0.5503], ["As", "1a", 0.7824, 0, 0.3153], ["As", "1b", 0.2885, 0.5, 0.0833], ["As", "1b", 0.7465, 0.5, 0.7976]], "relaxed_in": "r²SCAN", "before_relaxation": {"source": "a calculated one from the Open Quantum Materials Database", "space_group": "Pm", "cell": {"a": 6.367, "b": 3.836, "c": 7.616, "beta": 91.27}, "sites": [["Zr", "1a", 0, 0, 0], ["Ti", "1b", 0.0782, 0.5, 0.3741], ["Ti", "1b", 0.5689, 0.5, 0.4922], ["Ni", "1a", 0.3886, 0, 0.2456], ["Pd", "1a", 0.8948, 0, 0.6282], ["Pd", "1b", 0.1867, 0.5, 0.7498], ["Pd", "1b", 0.6795, 0.5, 0.1194], ["As", "1a", 0.3025, 0, 0.5485], ["As", "1a", 0.7828, 0, 0.3162], ["As", "1b", 0.2886, 0.5, 0.0794], ["As", "1b", 0.7404, 0.5, 0.7979]]}}, "notes_on_the_results": {"notes": ["Through its 5 As, Zr shares edges with 2 Zr, 2 Ti, 1 Ni and 5 Pd, and corners with 4 Ti, 3 Ni and 5 Pd. Through its 5 As, Ti1 shares edges with 2 Zr, 4 Ti, 2 Ni and 4 Pd, and corners with 4 Ti (Ti–As–Ti 140 to 141°), 2 Ni and 6 Pd. Through its 5 As, Ti2 shares edges with 4 Ti, 2 Ni and 4 Pd, and corners with 4 Zr, 4 Ti (Ti–As–Ti 140 to 141°) and 8 Pd. Through its 4 As, Ni shares edges with 1 Zr, 4 Ti and 2 Pd, and corners with 3 Zr, 2 Ti, 2 Ni (Ni–As–Ni 107°) and 6 Pd. Through its 4 As, Pd1 shares edges with 1 Zr, 4 Ti and 2 Pd, and corners with 3 Zr, 2 Ti, 2 Ni and 6 Pd (Pd–As–Pd 98 to 130°). Through its 4 As, Pd2 shares edges with 2 Zr, 2 Ti and 2 Pd, and corners with 6 Ti, 4 Ni and 4 Pd (Pd–As–Pd 95 to 109°). Through its 4 As, Pd3 shares edges with 2 Zr, 2 Ti and 2 Ni, and corners with 2 Zr, 6 Ti and 8 Pd (Pd–As–Pd 99 to 130°).", "No lower state came from starting with parallel spins.", "It has no gap, as the valence and conduction bands overlap, by at least 0.36 eV."]}, "run_times": {"relaxation_and_ground_state": ["The learned potential PET-OMat, first guess at the structure, which DFT may not use (11 atoms): 11 s on 4 vCPUs (Intel Xeon).", "r²SCAN single point, 2 runs (11 atoms): 22 s (192 k-points, light settings) and 27 s (54 k-points, spin-polarised) on 4 vCPUs (AMD EPYC).", "r²SCAN single point, 3 runs (11 atoms): from 17 s to 21 s (both of those: 192 k-points, spin-polarised, light settings) on 16 vCPUs (AMD EPYC), summing to 58 s.", "r²SCAN relaxation (11 atoms, 210 k-points, 6 steps): 32 s on 16 vCPUs (AMD EPYC).", "r²SCAN single point with band energies, 2 runs (11 atoms, 240 k-points): 33 s (bands at 347 k-points) and 68 s (bands at 1,123 k-points) on 16 vCPUs (AMD EPYC).", "r²SCAN single point with band energies (11 atoms, 240 k-points, bands at 10 k-points): 34 s on 4 vCPUs (AMD EPYC).", "Together these used 57 vCPU-minutes."]}}